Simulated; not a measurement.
{"formula": "Mg6Sn3Bi", "space_group": "Cmc2_1", "property": "orbital make-up of the electronic states", "method": {"name": "r²SCAN, with Löwdin's projections of the states", "program": "our DFT code", "known_error": "In our tests on 61 crystals, our DFT code and VASP agreed within 0.05 eV on a centre and 1 point on a share nine times in ten, but another choice of orbitals often changes a share by 10 to 60% of itself, and typically moves a centre by 0.1 eV, or by 0.3 for an early metal's d and 0.7 for a metal's p."}, "notes": ["Our DFT code projects the states on free atoms' orbitals, made orthogonal by Löwdin's method, and our own script averages over energy, so counts and shares are approximate.", "A shell's centre is the mean energy of the middle 80% of its filled states, over all its element's atoms, and its marks are the means around their 10% and 90% points. Its count includes its share of the bonds, so a formally empty shell has one too.", "Energies are from the Fermi level, and states are counted down to −17 eV. A shell may have gaps between its marks, so its centre is a mean and needn't be a level. Weight in a distant band can pull a mark far out, and the centre too.", "Densities of states are of both spins, and are converged to about 5%, except beside narrow peaks and in dips. Those at the Fermi level are averaged over about 0.1 eV, so beside a steep edge they take in its tail.", "The rest of the states lies in shells that aren't named, such as most elements' outer s, or in no orbital, as between the atoms. Most metals' empty p shells aren't projected on, so their neighbours' counts and shares take in part of that weight.", "These states are calculated without spin–orbit coupling, which would split Bi 6p and Sn 5p.", "The remaining notes are on the crystal's structure and ground state.", "r²SCAN puts grey tin, the reference for Sn, about 0.1 eV per atom too far below white tin, the metal (against the real difference in Mehl et al., arXiv:2010.07168). So a metal's formation energy can be about 0.1 eV too high for each Sn atom, as our fit to measured intermetallics also finds, with a wide scatter. That changes its energy above the hull only where elemental Sn is a competing phase."], "structure": {"cell": {"a": 9.504, "b": 15.385, "c": 7.329}, "sites": [["Mg", "4a", 0, 0.0417, 0], ["Mg", "4a", 0, 0.261, 0.1689], ["Mg", "8b", 0.1799, 0.4866, 0.1102], ["Mg", "8b", 0.2057, 0.2906, 0.5149], ["Sn", "4a", 0, 0.411, 0.3771], ["Sn", "8b", 0.1566, 0.1123, 0.3384], ["Bi", "4a", 0, 0.203, 0.7957]], "relaxed_in": "r²SCAN", "starting_structure": "a calculated one from the Alexandria database"}, "values": {"filled_shells": {"Sn 5s": {"electrons_per_atom": 1.7, "centre_eV": -7.32, "lower_mark_eV": -8.8, "upper_mark_eV": -3.3}, "Sn 5p": {"electrons_per_atom": 4.0, "centre_eV": -2.16, "lower_mark_eV": -4.4, "upper_mark_eV": -0.5}, "Bi 6s": {"electrons_per_atom": 1.9, "centre_eV": -10.61, "lower_mark_eV": -10.8, "upper_mark_eV": -7.6}, "Bi 6p": {"electrons_per_atom": 4.4, "centre_eV": -1.9, "lower_mark_eV": -4.0, "upper_mark_eV": -0.5}}, "states_at_the_fermi_level_per_eV_per_atom": 0.34, "mean_states_per_eV_per_atom_in_ranges_from_the_fermi_level": {"−1.5 to 0 eV": 0.53, "−0.3 to 0 eV": 0.36, "0 to 0.3 eV": 0.31, "0 to 1.5 eV": 0.2}, "shares_at_the_fermi_level_percent": {"Sn 5p": 58, "Bi 6p": 24, "Sn 5s": 2, "the rest": 16}, "states_at_the_fermi_level_per_eV_per_atom_of_its_element": {"Sn 5s": 0.02, "Sn 5p": 0.65, "Bi 6s": 0.01, "Bi 6p": 0.83}}, "ground_state": {"method": "r²SCAN", "program": "our DFT code", "energy_above_hull_meV_per_atom": 120, "magnetic_order": "none"}, "notes_on_the_results": {"notes": ["Within 1.5 eV of the Fermi level the density of states, per eV and atom and averaged over about 0.1 eV, is highest (0.65) at −1.10 eV. Unaveraged, it is under 0.002, as in a gap or a very light band, from about +0.42 to +0.82 eV."]}, "run_times": {"this_property": ["Our DFT code, r²SCAN single point with density of states (20 atoms, 5×5×5 k-mesh, 576-point k-mesh for the density of states): 2.2 min on 16 vCPUs (Intel Xeon)."]}}